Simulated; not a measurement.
{"formula": "VFeAl", "space_group": "I4mm", "property": "plasma frequency and Fermi velocity", "method": {"name": "r²SCAN", "program": "The DFT code and BoltzTraP2 26.3.1", "known_error": "In our tests on 28 metals, its plasma frequencies missed the measured ones by 13% in the median and were mostly too high, most of all in the magnets Fe and FeSn, at 1.7 and 2.6 times the measured."}, "notes": ["BoltzTraP2 interpolated the bands from 525 irreducible k-points. The sums over the Fermi surface are at 300 K, without spin–orbit coupling. The plasma frequency is Drude's, unscreened. All electrons are taken to have one mean free path λ, which isn't calculated. Correlations that make electrons heavier are left out.", "These are the figures of the magnetic order that is given, and can change much with that order.", "The remaining notes are on the crystal's structure and ground state.", "r²SCAN puts the magnetic metals Cr, Fe and Co too low in energy beside many of their compounds, so one that has been made can seem unstable, most of all where that element is among its competing phases.", "r²SCAN can give a metal moments that are too large, or that the real one lacks, and can choose the wrong order."], "caution": "The crystal's structure or ground state is in some doubt; see the notes after the results.", "structure": {"cell": {"a": 2.94, "c": 8.907}, "sites": [["V", "2a", 0, 0, 0], ["Fe", "2a", 0, 0, 0.3595], ["Al", "2a", 0, 0, 0.6879]], "relaxed_in": "r²SCAN", "starting_structure": "a calculated one from the Alexandria database"}, "values": {"plasma_frequency_eV": 4.13, "rms_fermi_velocity_1e5_m_per_s": 3.41, "resistivity_times_mean_free_path_1e-16_ohm_m2": 10.6, "lowest_plasma_frequency_eV": 3.96, "highest_plasma_frequency_eV": 4.22, "resistivity_times_mean_free_path_along_best_axis_1e-16_ohm_m2": 9.85, "resistivity_times_mean_free_path_along_worst_axis_1e-16_ohm_m2": 12.5, "spin_polarisation_of_current_percent": -6}, "ground_state": {"method": "r²SCAN", "program": "dft", "energy_above_hull_meV_per_atom": 97, "magnetic_order": "ferrimagnetic", "kind_of_order_is_decided_in_this_method": false}, "notes_on_the_results": {"notes": ["The plasma frequency is 4.22 eV in the ab plane and 3.96 along c, with a root mean square of 4.13.", "The resistivity times λ is 9.85 × 10⁻¹⁶ Ω m² in the ab plane and 12.5 along c, with a harmonic mean of 10.6.", "The mean plasma frequency is 2.84 eV for the majority spin and 3.01 eV for the minority spin, which add in squares. In these sums the two spins have 0.36 and 0.37 states per eV and atom, with root-mean-square velocities of 3.33 and 3.49 × 10⁵ m/s. With one relaxation time, the current's spin polarisation is 6%, in favour of the minority spin.", "The remaining notes are on the crystal's structure and ground state.", "The magnetic order is undecided, since the lowest states are too close to rank with confidence."]}, "run_times": {"this_property": ["r²SCAN single point with band energies, 2 runs (3 atoms, 6,400 k-points, spin-polarised): 23 s (bands at 180 k-points) and 29 s (bands at 320 k-points) on 4 vCPUs (AMD EPYC).", "r²SCAN single point with band energies (3 atoms, 6,400 k-points, bands at 525 k-points, spin-polarised): 12 s on 16 vCPUs (AMD EPYC).", "BoltzTraP2, band interpolation and Boltzmann transport, 2 runs (3 atoms, 8 bands): 7 s (180 irreducible k-points) and 9 s (525 irreducible k-points) on 4 vCPUs (AMD EPYC).", "Together these used 7.7 vCPU-minutes."]}}